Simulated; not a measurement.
{"film": "amorphous InGaZnO₄ of low density (4.75 g/cm³)", "defect": "an oxygen vacancy", "method": "Plane-wave PAW DFT in VASP 6.6.1, with the potentials In_d, Ga_d_GW, Zn, O and H, at 450 eV, in a periodic amorphous cell of about 72 metal atoms, made self-consistent at the one k-point (¼, ¼, ¼). Each run begins with a rough one in PBEsol, which in a charged cell gives a BRMIX warning, as it starts from neutral atoms. Every run is a single point at a structure that r²SCAN relaxed in our DFT code, in a cell that a learned potential had quenched. A defect's structure is a minimum from a search about one site. It needn't be the lowest there, nor its charge the stable one. The cell has one defect for about 100 O, and a uniform background cancels any charge. Its O are matched to the perfect film's by the least movement, which also names any vacant site, and a distance from the defect is from the nearest of that site and its H. The O K edge is the absorption of X-rays by one O's 1s electron, in the dipole approximation, as the mean of three polarisations. The cell is made self-consistent, without spin, with a whole 1s electron or half of one taken from that O and from the cell, in the meta-GGA r²SCAN or LAK. With that density held, the empty levels are found at four special k-points. A line's energy is its level, plus the cost in total energy of the whole hole in the same functional, plus one constant for each method, which puts crystalline ZnO's highest peak at 537.6 eV, the median of seven published spectra, which span 1.1 eV. Lines are Gaussians, 1 eV wide at half height, and there are no vibrations or excitations of a second electron. Everything is for 528 to 548 eV. The edge is where the cross-section first reaches 0.25 Mb, the mean energy is weighted by it, and a peak is a maximum that stands out by 3% of the highest. An initial-state shift is the depth of r²SCAN's 1s level with no hole, less the mean in the perfect cell. For that, the levels of the half of the atoms that lie furthest from the defect are aligned with the perfect cell's. The O is the hydroxyl's, or at a vacancy the one within 4 Å whose level the vacancy changes most, up or down. It's compared with the O at the same site of the perfect film. A film's spectrum would be the mean over all its O. In, Ga and Zn count as bonded to O within 2.65, 2.35 and 2.5 Å, and to H within 2.45, 2.2 and 2.25, and H to O within 1.3.", "film's_making": "The film is modelled by 8 cubic, periodic and stoichiometric cells of 168 atoms, with no surface and no hydrogen of their own. A learned potential cooled each from a melt, at 10 K/ps from 1,900 to 700 K, in a swollen box that it then released, which left it less dense, with wider voids. r²SCAN relaxed the cells to zero pressure, though a cube keeps a shear stress of about 1 GPa, and aged them: it put a vacancy (neutral, and +2) or a proton at each O, or a hydride beside each metal atom, relaxed, undid that and relaxed again, and kept any form that was over 0.04 eV lower with no O–O or metal–metal bond. A wider search can still find lower ones. A sputtered or ALD film isn't made so, and its structure may differ.", "known_errors": "At three sites in r²SCAN with a whole hole, a 3×3×3 mesh in place of the four k-points changed the cross-section by 1% on average, and moved the edge and peaks by at most 0.1 eV, though a faint peak can come or go. No larger cell was tried, and no second code has repeated a spectrum.", "lab_check": "Six measured peaks of crystalline β-Ga₂O₃, In₂O₃ and Mg(OH)₂ were compared with our nearest ones. On the scale that we had fixed beforehand, from the highest peaks of ZnO and MgO, r²SCAN's with a whole hole were 1.0 eV off on average, or 30% of the peaks' spacing, which misses our bar of 15%. That matched different peaks of MgO, so after seeing the spectra we set the scale here on ZnO alone. On it the miss is 0.5 eV (15%) with a whole hole in either functional, which is no fresh test. Half a hole does as well on the oxides, but gives no separate first peak in the hydroxide. The heights weren't checked, and we found no measured spectrum of a film like these or of a defect.", "series": "O K edges: oxygen vacancies in amorphous InGaZnO₄ of low density (4.75 g/cm³)", "cell": {"name": "cell 4, site 149", "atoms_with_no_defect": "In24 Ga24 Zn24 O96", "side_Å": 13.71, "film's_density_g/cm³": 4.75}, "charge": "0", "metals_about_the_vacant_site_in_the_perfect_film": "Ga2Zn", "atoms_within_4_Å_of_the_defect_or_described_below,_by_their_numbers_in_this_cell,_xyz_in_Å": "the vacant site: 0.00 0.00 0.00; O 111: 0.02 0.54 1.46; Ga 41: 1.78 0.25 0.99; Ga 35: -1.87 0.75 1.21; Zn 62: -0.51 -0.48 -2.52; O 154: 2.64 0.04 -0.63; O 124: 0.36 1.22 -2.48; O 142: -2.35 1.48 -0.39; O 110: -0.69 -2.27 -1.56; O 107: -2.77 -0.99 0.69; O 104: 1.93 -1.08 2.35; O 126: 2.76 1.72 1.53; In 9: 2.32 0.60 -2.70; In 17: 0.54 0.16 3.57; O 75: -0.68 -3.37 1.32; O 101: -2.47 -0.40 -2.73; Zn 57: -2.02 -2.28 2.16; In 22: -2.90 -1.97 -1.33; Zn 56: 0.72 -2.77 2.42; O 96: 1.40 -1.28 -3.35; Zn 66: -0.18 3.03 -2.43; O 152: -0.65 -1.64 3.53; Ga 40: -0.87 -3.85 -0.42", "O": "atom 96", "is": "the most changed O within 4 Å", "neighbours_(and_how_many_O_each_metal_has)": "Ga at 1.92 Å (4 O), In at 2.19 Å (5 O), In at 2.23 Å (5 O), Zn at 2.23 Å (4 O)", "from_the_defect_Å": 3.85, "in_the_perfect_film": "Ga at 1.88 Å (4 O), In at 2.14 Å (5 O), In at 2.19 Å (5 O)", "moved_from_there_Å": 0.13, "initial-state_shift_in_r²SCAN_eV": 0.03, "of_which_the_change_from_the_perfect_film_eV": 0.47, "absorption_in_the_perfect_film": {"cross-section_in_Mb_at_every_0.5_eV_from_528_eV": {"r²SCAN, whole hole": "0.00 0.00 0.00 0.00 0.00 0.03 0.09 0.22 0.39 0.60 0.71 0.87 1.02 0.98 0.81 0.78 0.83 0.85 0.79 0.66 0.63 0.71 0.71 0.55 0.42 0.42 0.45 0.41 0.38 0.37 0.36 0.34 0.35 0.41 0.44 0.44 0.41 0.35 0.32 0.30 0.27", "r²SCAN, half a hole": "0.00 0.00 0.00 0.01 0.02 0.07 0.13 0.22 0.39 0.55 0.62 0.78 0.92 0.89 0.84 0.92 1.07 1.13 0.96 0.79 0.81 0.96 0.95 0.73 0.60 0.60 0.57 0.53 0.49 0.46 0.41 0.40 0.44 0.48 0.52 0.51 0.45 0.40 0.37 0.33 0.31", "LAK, whole hole": "0.00 0.00 0.00 0.00 0.01 0.04 0.12 0.23 0.40 0.58 0.72 0.93 1.04 0.92 0.75 0.77 0.83 0.83 0.74 0.60 0.59 0.67 0.66 0.51 0.41 0.43 0.45 0.41 0.38 0.37 0.36 0.34 0.37 0.41 0.42 0.42 0.37 0.32 0.30 0.28 0.27"}, "peaks_in_eV_(and_Mb)": {"r²SCAN, whole hole": "534.1 (1.03), 536.5 (0.85), 538.7 (0.73), 540.9 (0.45), 545.4 (0.44)", "r²SCAN, half a hole": "534.1 (0.93), 536.4 (1.13), 538.7 (0.99), 545.2 (0.52)", "LAK, whole hole": "534.0 (1.04), 536.3 (0.84), 538.7 (0.68), 540.8 (0.45), 545.2 (0.43)"}, "edge_eV": {"r²SCAN, whole hole": 531.62, "r²SCAN, half a hole": 531.6, "LAK, whole hole": 531.56}, "mean_energy_eV": {"r²SCAN, whole hole": 538.36, "r²SCAN, half a hole": 538.63, "LAK, whole hole": 538.29}}, "absorption_with_the_defect": {"cross-section_in_Mb_at_every_0.5_eV_from_528_eV": {"r²SCAN, whole hole": "0.00 0.00 0.00 0.00 0.00 0.01 0.05 0.17 0.37 0.62 0.80 0.95 1.11 1.06 0.87 0.73 0.71 0.70 0.74 0.77 0.70 0.69 0.74 0.65 0.49 0.44 0.45 0.44 0.42 0.40 0.36 0.32 0.31 0.34 0.39 0.41 0.41 0.38 0.33 0.32 0.29", "r²SCAN, half a hole": "0.00 0.00 0.00 0.00 0.01 0.04 0.11 0.20 0.37 0.58 0.70 0.84 0.99 1.00 0.95 0.93 0.93 0.91 0.93 0.88 0.85 0.93 1.01 0.86 0.67 0.60 0.60 0.59 0.54 0.48 0.43 0.38 0.39 0.43 0.47 0.50 0.47 0.41 0.38 0.34 0.32", "LAK, whole hole": "0.00 0.00 0.00 0.00 0.00 0.01 0.07 0.21 0.41 0.65 0.80 0.97 1.08 0.99 0.79 0.71 0.71 0.70 0.74 0.73 0.63 0.64 0.68 0.59 0.47 0.45 0.46 0.44 0.41 0.38 0.35 0.32 0.33 0.36 0.38 0.40 0.39 0.34 0.31 0.30 0.28"}, "peaks_in_eV_(and_Mb)": {"r²SCAN, whole hole": "534.1 (1.11), 537.4 (0.77), 539.0 (0.74), 545.9 (0.41)", "r²SCAN, half a hole": "534.2 (1.01), 538.9 (1.01), 545.6 (0.50)", "LAK, whole hole": "534.0 (1.08), 537.2 (0.75), 538.9 (0.68), 545.6 (0.40)"}, "edge_eV": {"r²SCAN, whole hole": 531.73, "r²SCAN, half a hole": 531.67, "LAK, whole hole": 531.62}, "mean_energy_eV": {"r²SCAN, whole hole": 538.35, "r²SCAN, half a hole": 538.62, "LAK, whole hole": 538.28}}, "change_from_the_perfect_film_eV": {"edge": {"r²SCAN, whole hole": 0.11, "r²SCAN, half a hole": 0.06, "LAK, whole hole": 0.06}, "mean energy": {"r²SCAN, whole hole": -0.01, "r²SCAN, half a hole": -0.01, "LAK, whole hole": -0.02}}, "run_times": ["r²SCAN ground state, with core levels and field gradients, in VASP, 2 runs (167 to 168 atoms): 566 to 996 s each on 16 vCPUs (Intel Xeon).", "r²SCAN single point with a core hole, and its absorption at that density, in VASP, 2 runs (167 to 168 atoms): 1,969 to 2,454 s each on 16 vCPUs (AMD EPYC).", "r²SCAN single point with half a core hole, and its absorption at that density, in VASP, 2 runs (167 to 168 atoms): 3,171 to 4,737 s each on 16 vCPUs (AMD EPYC, Intel Xeon).", "LAK single point with a core hole, and its absorption at that density, in VASP, 2 runs (167 to 168 atoms): 3,323 to 3,441 s each on 16 vCPUs (AMD EPYC, Intel Xeon).", "LAK ground state, with core levels and field gradients, in VASP, 2 runs (167 to 168 atoms): 1,324 to 1,331 s each on 16 vCPUs (AMD EPYC)."]}